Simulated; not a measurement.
{"formula": "MgTa2N3", "space_group": "P6_3/mcm", "property": "Bader charges", "method": {"name": "r²SCAN, with Bader's analysis of the density", "program": "our DFT code", "known_error": "In our tests on over 100 crystals, our DFT code's and VASP's mean charges of an element differed by 0.01 e in the median, and by about 0.3 e at most, in perchlorates, where our DFT code's match a calculation with all the electrons."}, "notes": ["Sites are numbered by element in the order of the structure's list, and are given only where an element's atoms differ by 0.05 e or more.", "A Bader charge is not an oxidation state: in a salt it's usually smaller, and in an alloy it also counts how the atoms share the space.", "Our own script averages the atoms' charges, and gives any maximum of the density on a bond between two like atoms of a non-metal or metalloid to those atoms.", "Electrons between the atoms, as in an electride, count as an atom's unless the density has a maximum there.", "The values leave out spin–orbit coupling."], "caution": "The crystal's structure or ground state is in some doubt; see the notes after the results.", "values": {"mean_charges_e": {"Mg": 1.73, "Ta": 1.96, "N": -1.89}, "charges_of_unlike_sites_e": {"Ta1": 2.48, "Ta2": 1.79}, "mean_basin_volumes_Å3": {"Mg": 4.3, "Ta": 11.1, "N": 11.6}}, "structure": {"cell": {"a": 5.207, "c": 10.445}, "sites": [["Mg", "4d", "1/3", "2/3", 0], ["Ta", "2b", 0, 0, 0], ["Ta", "6g", 0.3359, 0, 0.25], ["N", "12k", 0.3288, 0, 0.6197]], "relaxed_in": "r²SCAN", "starting_structure": "a calculated one from the Materials Project"}, "ground_state": {"method": "r²SCAN", "program": "our DFT code", "energy_above_hull_meV_per_atom": 0, "magnetic_order": "none"}, "notes_on_the_results": {"notes": ["The remaining notes are on the crystal's structure and ground state.", "The ground state's bands, in r²SCAN, touch or overlap only slightly, and that functional can close a real gap."]}, "run_times": {"this_property": ["Our DFT code, r²SCAN single point with Bader charges (24 atoms, 500 k-points): 12 s on 16 vCPUs (AMD EPYC)."]}}